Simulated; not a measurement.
{"formula": "Sc2Co7", "space_group": "C2/m", "property": "plasma frequency and Fermi velocity", "method": {"name": "r²SCAN", "program": "The DFT code and BoltzTraP2 26.3.1", "known_error": "In our tests on 28 metals, its plasma frequencies missed the measured ones by 13% in the median and were mostly too high, most of all in the magnets Fe and FeSn, at 1.7 and 2.6 times the measured."}, "notes": ["BoltzTraP2 interpolated the bands from 1370 irreducible k-points. The sums over the Fermi surface are at 300 K, without spin–orbit coupling. The plasma frequency is Drude's, unscreened. All electrons are taken to have one mean free path λ, which isn't calculated. Correlations that make electrons heavier are left out.", "These are the figures of the magnetic order that is given, and can change much with that order.", "The remaining notes are on the crystal's structure and ground state.", "r²SCAN puts the magnetic metals Cr, Fe and Co too low in energy beside many of their compounds, so one that has been made can seem unstable, most of all where that element is among its competing phases.", "r²SCAN can give a metal moments that are too large, or that the real one lacks, and can choose the wrong order."], "caution": "The crystal's structure or ground state is in some doubt; see the notes after the results.", "values": {"plasma_frequency_eV": 3.93, "rms_fermi_velocity_1e5_m_per_s": 2.93, "resistivity_times_mean_free_path_1e-16_ohm_m2": 12.6, "lowest_plasma_frequency_eV": 3.75, "highest_plasma_frequency_eV": 4.26, "resistivity_times_mean_free_path_along_best_axis_1e-16_ohm_m2": 11.0, "resistivity_times_mean_free_path_along_worst_axis_1e-16_ohm_m2": 15.0, "spin_polarisation_of_current_percent": 69}, "structure": {"cell": {"a": 4.686, "b": 8.212, "c": 6.232, "beta": 103.68}, "sites": [["Sc", "4i", 0.404, 0, 0.7345], ["Co", "2a", 0, 0, 0], ["Co", "4e", 0.25, 0.25, 0], ["Co", "8j", 0.1193, 0.1694, 0.3464]], "relaxed_in": "r²SCAN", "starting_structure": "a calculated one, made by putting other elements into a structure from the Materials Project or the Crystallography Open Database and relaxing it with the learned potential PET-OMat"}, "ground_state": {"method": "r²SCAN", "program": "dft", "energy_above_hull_meV_per_atom": 42, "magnetic_order": "ferromagnetic"}, "notes_on_the_results": {"notes": ["The plasma frequency is 4.26 eV at 6° from a and 3.75 across that direction, with a root mean square of 3.93.", "The resistivity times λ is 11.0 × 10⁻¹⁶ Ω m² along a, 12.6 along b and 15.0 normal to the ab plane, with a harmonic mean of 12.6.", "The mean plasma frequency is 3.61 eV for the majority spin and 1.55 eV for the minority spin, which add in squares. In these sums the two spins have 0.21 and 0.69 states per eV and atom, with root-mean-square velocities of 5.61 and 1.32 × 10⁵ m/s. With one relaxation time, the current's spin polarisation is 69%, in favour of the majority spin.", "The remaining notes are on the crystal's structure and ground state.", "The search of magnetic orders also led to another form, with space group Fmmm and 13.02 Å³ per atom, which is 16 meV per atom lower.", "Another structure of this formula, one built by analogy with a form of Sc₂Ni₇, in space group P6_3/mmc, lies 17 meV per atom below the crystal."]}, "run_times": {"this_property": ["r²SCAN single point with band energies, 7 runs (9 atoms, 756 k-points, spin-polarised): from 24 s (bands at 196 k-points) to 98 s (bands at 457 k-points) on 16 vCPUs, summing to 5.1 min.", "BoltzTraP2, band interpolation and Boltzmann transport, 3 runs (9 atoms, 16 bands): from 13 s (196 irreducible k-points) to 19 s (1,370 irreducible k-points) on 4 vCPUs (AMD EPYC), summing to 49 s.", "Together these used 85 vCPU-minutes."]}}